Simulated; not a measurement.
{"formula": "AuF4", "space_group": "Fdd2", "property": "electronic permittivity and Born charges", "method": {"name": "HSE06 perturbation theory, with the ions held, on the structure from r²SCAN, in its magnetic order and averaged over that order's domains", "program": "dft", "known_error": "In our tests of HSE06 on 15 magnetic insulators, beside four in which it gave no value or didn't finish, the electronic permittivity was typically 6% from the measured one, and no crystal's mean error was much over 10%, except in two compounds of Eu, whose values were 20 and 51% too high, but no tested crystal had a moment on a 4d or 5d metal."}, "notes": ["The indices and the reflectance, at normal incidence, hold well below the gap and above the vibrations, and the polarisability is by Clausius and Mossotti's relation. A single permittivity is a mean over directions, and the single index and the reflectance follow from the mean electronic permittivity. The principal indices are listed lowest first, and the birefringence is their spread.", "Tensors have x along a and y in the plane of a and b, and a Born tensor is that of the atom at its site's listed position, with a row for each direction of the field. An element's sites are numbered in the structure's order.", "The structure's stability wasn't tested in HSE06.", "The values leave out spin–orbit coupling.", "The remaining notes are on the crystal's structure and ground state.", "r²SCAN can choose the wrong magnetic order, or give one to a crystal that really has none."], "caution": "Some of these results are doubtful; see the notes after them.", "values": {"electronic_permittivity": 3.92, "refractive_index": 1.98, "principal_refractive_indices": [1.719, 2.063, 2.129], "birefringence": 0.41, "reflectance_below_the_gap": 0.108, "electronic_polarisability_Å3_per_formula_unit": 8.18, "electronic_permittivity_tensor": [[4.26, 0, 0], [0, 4.53, 0], [0, 0, 2.96]], "born_charges_e": [{"site": "Au", "mean": 3.48, "tensor": [[3.91, -0.67, 0], [0, 3.7, 0], [0, 0, 2.84]]}, {"site": "F1", "mean": -1.16, "tensor": [[-1.33, -0.97, -0.9], [-1.1, -1.36, -0.93], [-0.49, -0.38, -0.78]]}, {"site": "F2", "mean": -0.58, "tensor": [[-0.62, -0.11, 0.45], [-0.19, -0.49, 0.38], [0.32, 0.18, -0.64]]}]}, "structure": {"cell": {"a": 9.63, "b": 10.308, "c": 5.6}, "sites": [["Au", "8a", 0, 0, 0], ["F", "16b", 0.115, 0.0765, 0.2564], ["F", "16b", 0.116, 0.0756, 0.7658]], "relaxed_in": "r²SCAN", "starting_structure": "a calculated one from the Alexandria database"}, "ground_state": {"method": "r²SCAN", "program": "dft", "energy_above_hull_meV_per_atom": 39, "magnetic_order": "antiferromagnetic"}, "notes_on_the_results": {"notes": ["Where the gap without exact exchange is narrow or closed, as it is here, HSE06's electronic permittivity can be far off.", "The remaining notes are on the crystal's structure and ground state.", "In its magnetic order, a distortion strains the crystal by up to 0.2% and shifts atoms by up to 0.01 Å, which is averaged out in the structure that is given.", "Without a U, the gap in r²SCAN of a compound with moments on an open d shell can be several times too narrow."]}, "run_times": {"this_property": ["HSE06 single point (20 atoms, 32 k-points, spin-polarised): 60 s on 16 vCPUs (AMD EPYC).", "HSE06 DFPT permittivity and Born charges with their ground state (20 atoms, 32 k-points, spin-polarised): 36 min on 32 vCPUs (AMD EPYC).", "Together these used 19 vCPU-hours."]}}